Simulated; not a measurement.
{"formula": "BaSi4O9", "space_group": "P-6c2", "property": "large polarons", "method": {"name": "r²SCAN, by Fröhlich's model and Feynman's solution of it, from the band masses, the Born charges and the vibrations at Γ", "program": "dft", "known_error": "In our tests on six simple semiconductors and halides, the electrons' coupling lay within 20% of the value that follows from measurements in five (listed by Devreese, arXiv:cond-mat/0004497) and was half of it in CuCl (whose measured phonon we took from memory), and holes, edges of d or f bands and compounds of Pb, Bi or Po weren't tested."}, "notes": ["Masses are in electron masses, at the polar phonons' energy from each band edge, and α is the Fröhlich coupling. The model leaves out short-range forces, which can trap a carrier whatever its α.", "The remaining notes are on the crystal's structure and ground state.", "The gap in r²SCAN is typically 20 to 30% too narrow, by our tests."], "structure": {"cell": {"a": 6.511, "c": 9.376}, "sites": [["Ba", "2a", 0, 0, 0], ["Si", "2c", "1/3", "2/3", 0], ["Si", "6k", 0.4544, 0.0328, 0.25], ["O", "6k", 0.4024, 0.2567, 0.25], ["O", "12l", 0.1103, 0.4395, 0.107]], "relaxed_in": "r²SCAN", "starting_structure": "a calculated one from the Materials Project"}, "values": {"electron_frohlich_coupling": 3.0, "electron_polaron_binding_meV": 196, "electron_polaron_mass_m_e": 1.2, "hole_frohlich_coupling": null, "hole_polaron_binding_meV": null, "hole_polaron_mass_m_e": null, "mean_longitudinal_polar_phonon_meV": 62}, "ground_state": {"method": "r²SCAN", "program": "dft", "energy_above_hull_meV_per_atom": 9, "magnetic_order": "none"}, "notes_on_the_results": {"notes": ["ε∞ is 2.75 and ε₀ is 7.86, and 1/ε∞ − 1/ε₀, as a mean over directions, is 0.236. The longitudinal polar modes that screen most lie between 17 and 139 meV. One mean stands for them only roughly.", "Electrons, at Γ: the conductivity mass is 0.61, and α uses ⟨√m⟩² = 0.62. Summed over the polar modes, α is 3.00, and with a mean phonon of 63 meV the length √(ħ/2mω) is 9.9 Å. The polaron is bound by 196 meV, and its mass is 1.2.", "Holes, at M: the conductivity mass is 2.3, and α uses ⟨√m⟩² = 3.4. Summed over the polar modes, α is 6.89, and with a mean phonon of 64 meV the length √(ħ/2mω) is 4.2 Å. The polaron is bound by 506 meV, and its mass is 330. With the band's anisotropy, the coupling is taken to add to the polaron's mass as α = 10.51 would in a round band. By direction and band, the masses run from about 1.2 to 37 or more, so one mass stands for them only roughly. The polaron's binding and mass are unsure, since so strongly coupled a carrier may well trap itself and hop, which a large polaron's model doesn't describe. None of these numbers for the holes counts as a value, since in r²SCAN another valley, or a flat stretch of the band, lies within 0.05 eV of their edge, and the model leaves that out."]}, "run_times": {"this_property": ["r²SCAN DFPT Γ-point phonons, permittivity and Born charges with their ground state (28 atoms, 48 k-points): 9.0 min on 16 vCPUs (Intel Xeon).", "r²SCAN single point with band energies, 2 runs (28 atoms, 48 k-points): 9 s (bands at 42 k-points) and 18 s (bands at 49 k-points) on 16 vCPUs (AMD EPYC).", "r²SCAN single point with band energies, 2 runs (28 atoms, 48 k-points, bands at 3 k-points): 10 to 15 s each on 4 vCPUs (AMD EPYC).", "Together these used 2.6 vCPU-hours."]}}